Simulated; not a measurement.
{"formula": "Ba2Mg2B2TeO10", "space_group": "Cmce", "property": "elastic stiffness", "method": {"name": "r²SCAN, from the stresses under strains of about 1% with the atoms relaxed, at 0 K", "program": "dft", "known_error": "In our tests of r²SCAN on semiconductors and insulators without moments, the bulk modulus was typically 6% from the measured one (167 crystals), and the shear modulus 4%, mostly too high (57)."}, "notes": ["The constants are the independent ones, in Voigt's notation, with x along a and y in the plane of a and b.", "The first three moduli are a polycrystal's, as Hill's means of Reuss's and Voigt's bounds, and they give the sound speeds and the Debye temperature. The hydrostatic bulk modulus is a single crystal's, in the limit of zero pressure. The minimum conductivity is Cahill's estimate of what vibrations alone would carry in the same solid fully disordered, at high temperature, and isn't the crystal's.", "An elastically stable crystal can still have unstable vibrations.", "The values leave out spin–orbit coupling.", "The remaining notes are on the crystal's structure and ground state.", "The gap in r²SCAN is typically 20 to 30% too narrow, by our tests."], "caution": "Some of these results are doubtful; see the notes after them.", "structure": {"cell": {"a": 6.184, "b": 10.406, "c": 12.959}, "sites": [["Ba", "8f", 0, 0.1628, 0.435], ["Mg", "8e", 0.25, 0.4138, 0.25], ["B", "8f", 0, 0.1611, 0.1976], ["Te", "4a", 0, 0, 0], ["O", "8f", 0, 0.0495, 0.2525], ["O", "8f", 0, 0.1582, 0.0891], ["O", "8f", 0, 0.2209, 0.7427], ["O", "16g", 0.2203, 0.079, 0.9185]], "relaxed_in": "r²SCAN", "starting_structure": "a calculated one from the Open Quantum Materials Database"}, "values": {"bulk_modulus_GPa": 111, "shear_modulus_GPa": 45.4, "young_modulus_GPa": 120, "poisson_ratio": 0.32, "elastically_stable": true, "elastic_constants_GPa": {"C11": 159, "C12": 50.8, "C13": 60.7, "C22": 231, "C23": 95.5, "C33": 228, "C44": 94.6, "C55": 19.1, "C66": 22.3}, "density_g_per_cm3": 5.04, "hydrostatic_bulk_modulus_GPa": 108, "bulk_modulus_bounds_GPa": [108, 115], "shear_modulus_bounds_GPa": [36.2, 54.6], "universal_anisotropy_index": 2.6, "bulk_over_shear_modulus": 2.45, "young_moduli_along_x_y_z_GPa": [139, 186, 178], "linear_compressibilities_along_x_y_z_per_TPa": [4.72, 2.42, 2.11], "longitudinal_sound_speed_km_per_s": 5.84, "transverse_sound_speed_km_per_s": 3.0, "mean_sound_speed_km_per_s": 3.36, "debye_temperature_K": 434, "minimum_lattice_thermal_conductivity_W_per_m_K": 1.2}, "ground_state": {"method": "r²SCAN", "program": "dft", "energy_above_hull_meV_per_atom": 0, "magnetic_order": "none"}, "notes_on_the_results": {"notes": ["The crystal is so anisotropic that its polycrystal's shear modulus, and what follows from that, is only a rough guide."]}, "run_times": {"this_property": ["r²SCAN relaxation in a fixed cell for the elastic constants, 7 runs (34 atoms, 75 k-points): from 15 s (1 step) to 41 s (6 steps) on 16 vCPUs (AMD EPYC), summing to 3.8 min."]}}